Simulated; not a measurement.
{"material": "amorphous Si₆₇H₂₅C₈ at 2.216 g/cm³", "nominal_atomic_percent": {"C": 8.0, "H": 25.0, "Si": 67.0}, "how_its_cells_were_made": "Learned potentials (NEPs) cooled 6 melts of about 120 atoms (starting temperature 2100 to 3100 K) at 4.7 to 98 K/ps, at the stated density. Of several coolings of each, the amorphous one of lowest energy was annealed by the learned potential PET-MAD. The amorphous ones were 6 from NEP89. VASP, in r²SCAN+rVV10 without spin, then relaxed each glass's atoms at 0 K. Springs hindered gas molecules from forming while it was hot. The density is an input. So fast a quench leaves far more dangling bonds than a real film has, and the composition may really crystallise or unmix.", "caution": "Some of these results are doubtful; see the notes after them.", "remarks": ["Some of these results are doubtful; see the notes after them."], "cell": "Number 5 of 6. One cell's values scatter about the glass's.", "atoms_in_the_cell": {"C": 9, "H": 30, "Si": 80}, "structure": {"method": "A learned potential's quench, last relaxed in r²SCAN+rVV10 by our DFT code.", "cubic_cell_side_angstrom": 12.136, "positions_angstrom": {"C": [[3.75, 4.27, 5.96], [4.75, 6.18, 2.93], [4.09, 2.97, 3.85], [3.79, 11.83, 3.62], [3.09, 3.7, 4.71], [3.12, 11.36, 4.94], [4.9, 7.8, 5.79], [5.78, 3.82, 0.61], [6.3, 1.55, 2.76]], "H": [[6.27, 5.2, 4.84], [2.51, 7.49, 3.11], [4.94, 8.78, 6.26], [4.02, 3.46, 6.64], [5.76, 6.14, 0.38], [4.83, 7.03, 6.55], [4.06, 5.94, 2.13], [4.93, 4.36, 1.03], [2.0, 2.91, 7.91], [4.01, 7.75, 5.16], [6.69, 4.16, 1.12], [2.7, 4.54, 4.12], [3.98, 5.68, 0.13], [3.18, 6.94, 8.47], [4.67, 4.79, 5.7], [1.58, 5.25, 7.6], [12.02, 3.85, 8.53], [5.68, 5.63, 2.8], [5.8, 7.65, 5.18], [3.86, 10.93, 5.63], [4.66, 5.28, 8.33], [4.97, 7.25, 2.9], [3.83, 9.17, 3.59], [5.0, 3.59, 3.78], [4.3, 5.95, 3.89], [12.01, 8.53, 0.42], [3.11, 4.97, 6.49], [3.7, 2.94, 2.83], [4.24, 3.38, 8.43], [2.43, 10.53, 4.73]], "Si": [[9.77, 3.92, 0.06], [4.65, 10.21, 2.92], [8.14, 1.2, 10.51], [11.31, 7.8, 11.45], [0.3, 5.56, 1.81], [6.51, 0.22, 12.08], [1.95, 7.77, 8.22], [1.37, 7.7, 5.98], [5.25, 6.0, 9.49], [6.66, 7.3, 0.37], [12.07, 9.54, 6.37], [5.91, 0.85, 6.1], [6.11, 1.24, 9.34], [11.76, 10.23, 4.16], [10.47, 6.07, 0.56], [12.11, 11.89, 6.62], [2.57, 1.26, 9.84], [5.19, 9.74, 9.03], [7.19, 12.12, 2.17], [6.82, 2.4, 7.49], [8.12, 8.2, 6.92], [10.29, 8.71, 7.73], [1.76, 4.97, 10.62], [1.57, 2.66, 5.08], [1.58, 7.7, 1.97], [11.49, 11.07, 0.91], [1.41, 3.76, 0.46], [8.24, 3.58, 10.51], [7.55, 4.45, 4.85], [7.85, 7.31, 10.45], [0.49, 6.82, 9.86], [9.06, 5.74, 3.71], [9.4, 8.96, 10.91], [8.83, 5.42, 9.13], [10.84, 6.49, 8.45], [5.49, 2.02, 1.07], [11.01, 4.46, 3.37], [6.51, 7.84, 8.69], [11.8, 4.04, 5.52], [1.95, 10.09, 11.0], [11.64, 6.26, 6.29], [2.95, 12.05, 8.04], [3.23, 11.95, 11.48], [0.97, 10.06, 2.27], [0.65, 1.43, 3.33], [2.1, 0.51, 6.0], [10.3, 10.33, 9.37], [2.31, 0.03, 2.51], [8.92, 0.45, 0.6], [9.64, 7.17, 5.38], [1.34, 4.11, 8.52], [4.9, 1.23, 3.97], [3.09, 1.58, 0.9], [2.87, 8.27, 0.06], [8.54, 6.84, 1.73], [0.23, 1.3, 10.08], [4.4, 2.74, 9.76], [9.76, 9.23, 4.31], [2.83, 9.82, 8.86], [7.98, 10.11, 5.58], [5.24, 10.71, 11.17], [4.99, 9.15, 0.74], [11.08, 1.28, 8.11], [5.23, 11.78, 7.94], [9.67, 2.88, 2.18], [11.68, 2.59, 11.87], [8.23, 4.21, 7.1], [5.96, 4.14, 10.88], [9.32, 10.28, 0.65], [7.75, 2.5, 3.55], [11.2, 0.29, 4.54], [6.87, 10.21, 3.51], [9.21, 1.34, 5.02], [9.18, 0.09, 8.72], [12.03, 11.17, 10.73], [8.12, 0.06, 6.58], [11.26, 1.24, 1.55], [10.14, 2.85, 6.6], [3.54, 6.36, 11.02], [8.53, 9.05, 2.4]]}}, "density": {"method": "It's an input.", "g_per_cm3": 2.22}, "pressure": {"method": "The static pressure at that density, in r²SCAN+rVV10 by our DFT code.", "known_error": "It was within 1.5 GPa of VASP's in 19 films. It depends on the quench, and isn't a prediction of a deposited film's stress.", "gpa": 2.8}, "thermal_conductivity": {"method": "Calculated by the harmonic theory of Allen and Feldman, in r²SCAN+rVV10 without spin, by our plane-wave PAW DFT code. That relaxed the cell's atoms again at its volume, to 0.003 eV/Å, and found its force constants by perturbation theory, at 500 eV and the k-point (¼, ¼, ¼). They were interpolated to 4×4×4 wavevectors, with the long-ranged forces of the Born charges. A mode's diffusivity sums its couplings to the others by the heat flux, and we gave that sum's delta function a Gaussian's standard deviation of 1.1 meV, which is four spacings of the lower half of the modes. The modes have Bose–Einstein statistics, and the structure is frozen at every temperature. Anharmonicity, the long free paths of sound waves, any electrons' heat and a film's interfaces are left out.", "known_error": "It failed its check, and can read far too low. For 17 films of silicon nitride, silicon and carbon at room temperature, it gave a median 0.7 of the measured value, and 0.4 to 1.0 for eight in ten. It told them apart no better than one constant does. Hydrogenated silicon came out at a third of the measured value, and a bulk diamond-like carbon at under a tenth. Three carbon films read 0.8 to 1.5 at room temperature, and 0.4 to 0.9 at 100 K.", "cautions": ["Some of these results are doubtful; see the notes after them."], "at_300_k_w_per_m_k": 0.636, "along_x_y_and_z_at_300_k_w_per_m_k": [0.612, 0.617, 0.678], "by_temperature_w_per_m_k": {"100 K": 0.388, "150 K": 0.504, "200 K": 0.571, "250 K": 0.611, "300 K": 0.636, "400 K": 0.664, "500 K": 0.678, "600 K": 0.686}, "notes_on_the_results": {"cautions": ["In this cell, halving or doubling the Gaussian changes the value at 100 K by 14%."]}}, "dielectric_response": {"method": "Perturbation theory in r²SCAN+rVV10 by our DFT code, on a shifted 2×2×2 mesh, with the ions' part from the harmonic modes at Γ. One soft mode can dominate that part in a cell.", "known_error": "These weren't checked against measurements, and defect levels in a quenched cell's gap can inflate them. In 16 cells the electronic constant was a median 7% above that of a method in VASP, and the static one 11%.", "electronic_dielectric_constant": 15.5, "static_dielectric_constant": 16.8, "mean_born_charges_e": {"C": -1.13, "H": -0.26, "Si": 0.23}}, "notes_on_the_results": {"caution": ["Some or all of this glass's cells have partly unmixed, into domains about as wide as a cell. So the values can depend on the cell's size, and needn't be a uniform glass's."], "remarks": ["The cells together hold free molecules, which a real film might lose: 1 C2H6, 7 CH4."]}, "run_times": ["r²SCAN+rVV10 relaxation, perturbation theory with a field and Allen–Feldman sums in our DFT code (119 atoms): 1,572 s on 16 vCPUs (AMD EPYC)."]}